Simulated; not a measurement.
{"formula": "Ge", "crystal": "Ge", "space_group": "Fd-3m", "property": "how much a point defect lowers the lattice thermal conductivity", "of": {"defect": "I on Ge's site", "site": "8a (0.125, 0.125, 0.125)", "charge": 1, "unpaired_electrons": 0, "guest's_distance_from_that_site_in_r²SCAN_Å": 0.0, "masses_amu": {"I": 126.9, "Ge": 72.6}, "1e20_per_cm3_as_percent_of_the_atoms": 0.23}, "series": ["Defects on Ge's site in Ge, at a charge of +1, as scatterers of heat", "I on Ge's site in Ge, at each charge, as a scatterer of heat", "I on Ge's site in different crystals, at a charge of +1, as a scatterer of heat"], "method": {"programs": "VASP 6.6.1 for the forces, phono3py 4.13 for three-phonon scattering and the Boltzmann equation, FourPhonon 1.3 for four-phonon scattering, and our own scripts for the sum over the three lowest branches, isotope scattering (by Tamura's formula), relaxations, force constants and T-matrix", "steps": ["The defect's spin and starting structure were taken from a separate search of ours in VASP, among several structures. By that search's energies in r²SCAN, set against HSE06's band edges, this is its stable charge for Fermi levels from 0.24 to 0.55 eV above the valence-band top, in a gap of 0.76 eV.", "It was relaxed in r²SCAN in supercells of 64 and 216 sites, and from r²SCAN's structure in HSE06 and in PBEsol in 64, each at that method's own lattice constants, in a uniform background charge. Since one k-point can distort a defect in the small supercell, r²SCAN relaxed it there with 4 symmetric ones, and the force that one alone then leaves was taken out of the other two methods' relaxations. Its distances and stretching constants are given for the large supercell in r²SCAN, and for the small one in the other two.", "In each of those, force constants were calculated for the guest and its first neighbours, and for any far-moved or spin-bearing atoms and their neighbours, by moves of ±0.02 Å, with symmetry used for equivalent atoms. HSE06 and PBEsol take the change from the small supercell to the large one from r²SCAN. Further out, to about 11 Å, the change in the force constants comes from the defect's strain and the pure crystal's third-order constants.", "Each phonon's rate of scattering is the T-matrix's, which holds to all orders for one defect in an endless crystal (after Mingo and others, 2010). It's averaged over the defect's orientations, multiplied by the concentration, and added to the phonon's other rates. A rate that is given for a frequency is a weighted mean over the phonons within about 12% of it, each scaled to it as the fourth power (or within about 20% and as the square, for the pure crystal's). So near a sharp resonance it can be far from the rate at that very frequency. Mass and bonds interfere, so their separate parts don't add up to the whole. A resonance here is a frequency at which one scattering channel's phase shift rises through an odd multiple of π/2, where that channel scatters as strongly as it can. It may be sharp or very broad, and is counted only if the shift goes on by at least 0.1π before it falls back. The shifts are found with the crystal's spectrum smoothed over about 0.2% of its highest frequency, so a resonance that needs a sharper feature of that spectrum, such as a flat band's edge, isn't counted. In 200 tests on coarser grids of frequencies and wavevectors, 96% gave the same result within 3%. In the others the lowest resonance moved by up to 60%, or was found on only one grid.", "The pure crystal was relaxed in each method, at 0 K and with no thermal expansion. HSE06's was relaxed in r²SCAN with the hybrid's change in the forces and stress added, as found in a supercell of 64 atoms.", "Its harmonic force constants come from moving each atom by ±0.02 Å, in r²SCAN in a supercell of 216 atoms. HSE06's and PBEsol's are those, plus the method's own difference from r²SCAN in 64 atoms. Each supercell has one k-point, away from Γ, and a cutoff of 420 eV. The host's Ge has its d shell in the PAW core.", "Its third- and fourth-order constants were fitted to the forces in small, randomly shaken supercells, in r²SCAN and in PBEsol. HSE06 has no fit of its own. It takes r²SCAN's, with the third order multiplied by 1.01, the ratio of the two methods' cubic forces in one shaken supercell.", "The conductivity is the lattice's alone, with three-phonon, four-phonon and natural isotope scattering, and is a mean over directions unless one is named. Relaxation times were summed over a mesh of 29,791 wavevectors, except in the three lowest branches, which our own script summed over 6,000 distinct ones that crowd towards Γ. There the three- and four-phonon rates are interpolated, with the three-phonon ones near Γ calculated on meshes two and four times as fine. For longer waves than were calculated, both are taken to fall as the square of the frequency. What the full solution of the Boltzmann equation adds to the relaxation times' result was taken from a mesh of 9,261 wavevectors, and the tunnelling between branches was added."], "known_error": "This method missed our pass mark against measurements at 300 K. For 11 impurities that give few free carriers, r²SCAN's added thermal resistivity is typically off by a factor of 1.6, either way, where the mark was 1.5. The worst three are off by 2.5 to 3, and the conductivity itself typically by 22%. Of 21 pairs of their samples that differ clearly, 15 are in the right order. A twelfth impurity gave no result. It's much worse for dopants that give free carriers. For five in Si, 3C-SiC and GaN, the measured added resistivity is typically four times r²SCAN's, and can be far more, probably because the carriers' own scattering is left out. So these values aren't those of a crystal with that many free carriers. The change in the force constants is cut off beyond the nearest atoms, in every method alike. Against r²SCAN's own forces for a frozen sound wave, on ten dopants, that put the bonds' part of the scattering off by about 10% in the middle of the acoustic band, and by a typical factor of 1.5 (2.7 at worst) at the lowest frequencies tested, either way. Against published calculations of 12 defects, r²SCAN's added resistivity is within 40% for nine. For three shallow dopants it's about two to four times smaller than theirs, which we haven't explained."}, "results": {"r²SCAN": {"mean_conductivity_at_300_K_without_free_carriers_W_per_m_K": {"pure": 57.9, "1e17 per cm³": 57.7, "1e18 per cm³": 55.9, "1e19 per cm³": 46.3, "1e20 per cm³": 24.5, "1e21 per cm³": 7.45}, "defects_per_cm3_that_lower_it_by": {"a tenth": 3.7e+18, "half": 6.5e+19}, "with_1e20_defects_per_cm3": {"fall_at_300_K_percent": 58, "added_thermal_resistivity_at_300_K_m_K_per_kW": 23, "conductivity_at_300_K_with_part_of_the_scattering_W_per_m_K": {"the change of mass alone": 49.0, "the change of the bonds alone": 26.1}, "other_conductivities_W_per_m_K": {"at 200 K": {"pure": 90.7, "with_defects": 31.6}, "at 400 K": {"pure": 42.4, "with_defects": 20.3}, "at 600 K": {"pure": 27.0, "with_defects": 15.2}, "with boundaries that limit free paths to 20 nm, at 300 K": {"pure": 8.64, "with_defects": 6.05}, "with boundaries that limit free paths to 100 nm, at 300 K": {"pure": 19.9, "with_defects": 10.2}, "with boundaries that limit free paths to 1000 nm, at 300 K": {"pure": 37.5, "with_defects": 15.0}}, "below_which_half_of_the_heat_is_carried_by_relaxation_times_at_300_K": {"frequency_THz": {"pure": 1.7}, "free_path_nm": {"pure": 270}}, "mean_scattering_rates_of_phonons_at_300_K_per_ns": {"0.5 THz": {"by_their_mass_alone": 0.0063, "in_the_pure_crystal": 0.72}, "1 THz": {"by_their_mass_alone": 0.13, "in_the_pure_crystal": 3.2}, "1.5 THz": {"by_their_mass_alone": 1.2, "in_the_pure_crystal": 8.7}, "2 THz": {"by_their_mass_alone": 12, "in_the_pure_crystal": 21}, "3 THz": {"by_their_mass_alone": 10, "in_the_pure_crystal": 58}, "4 THz": {"by_their_mass_alone": 3.6, "in_the_pure_crystal": 55}}}, "lowest_resonance": {"frequency_THz": 1.6}, "the_guest's_neighbours": [{"to": "4 Ge", "distance_Å": 2.91, "stretching_constant_eV_per_Å2": 1.0}], "Ge's_neighbours_in_the_pure_crystal": [{"to": "4 Ge", "distance_Å": 2.46, "stretching_constant_eV_per_Å2": 6.8}], "principal_stiffnesses_against_moving_that_atom_alone_eV_per_Å2": {"I": [2.8, 2.8, 2.8], "Ge in the pure crystal": [11.7, 11.7, 11.7]}}, "HSE06": {"mean_conductivity_at_300_K_without_free_carriers_W_per_m_K": {"pure": 63.6, "1e17 per cm³": 63.4, "1e18 per cm³": 61.4, "1e19 per cm³": 50.5, "1e20 per cm³": 26.3, "1e21 per cm³": 7.88}, "defects_per_cm3_that_lower_it_by": {"a tenth": 3.5e+18, "half": 6.1e+19}, "with_1e20_defects_per_cm3": {"fall_at_300_K_percent": 59, "added_thermal_resistivity_at_300_K_m_K_per_kW": 22, "conductivity_at_300_K_with_part_of_the_scattering_W_per_m_K": {"the change of mass alone": 53.5, "the change of the bonds alone": 27.8}, "other_conductivities_W_per_m_K": {"at 200 K": {"pure": 99.6, "with_defects": 33.8}, "at 400 K": {"pure": 46.5, "with_defects": 21.8}, "at 600 K": {"pure": 29.7, "with_defects": 16.4}, "with boundaries that limit free paths to 20 nm, at 300 K": {"pure": 8.86, "with_defects": 6.16}, "with boundaries that limit free paths to 100 nm, at 300 K": {"pure": 20.7, "with_defects": 10.4}, "with boundaries that limit free paths to 1000 nm, at 300 K": {"pure": 39.8, "with_defects": 15.5}}, "below_which_half_of_the_heat_is_carried_by_relaxation_times_at_300_K": {"frequency_THz": {"pure": 1.7}, "free_path_nm": {"pure": 320}}, "mean_scattering_rates_of_phonons_at_300_K_per_ns": {"0.5 THz": {"by_their_mass_alone": 0.006, "in_the_pure_crystal": 0.64}, "1 THz": {"by_their_mass_alone": 0.12, "in_the_pure_crystal": 2.8}, "1.5 THz": {"by_their_mass_alone": 1.1, "in_the_pure_crystal": 8.0}, "2 THz": {"by_their_mass_alone": 12, "in_the_pure_crystal": 18}, "3 THz": {"by_their_mass_alone": 10, "in_the_pure_crystal": 58}, "4 THz": {"by_their_mass_alone": 4.2}}}, "lowest_resonance": {"frequency_THz": 1.6}, "the_guest's_neighbours": [{"to": "4 Ge", "distance_Å": 2.86, "stretching_constant_eV_per_Å2": 1.4}], "Ge's_neighbours_in_the_pure_crystal": [{"to": "4 Ge", "distance_Å": 2.46, "stretching_constant_eV_per_Å2": 7.2}], "principal_stiffnesses_against_moving_that_atom_alone_eV_per_Å2": {"I": [2.8, 2.8, 2.8], "Ge in the pure crystal": [12.1, 12.1, 12.1]}}, "PBEsol": {"mean_conductivity_at_300_K_without_free_carriers_W_per_m_K": {"pure": 48.4, "1e17 per cm³": 48.3, "1e18 per cm³": 46.9, "1e19 per cm³": 39.2, "1e20 per cm³": 21.4, "1e21 per cm³": 6.75}, "defects_per_cm3_that_lower_it_by": {"a tenth": 4e+18, "half": 7.2e+19}, "with_1e20_defects_per_cm3": {"fall_at_300_K_percent": 56, "added_thermal_resistivity_at_300_K_m_K_per_kW": 26, "conductivity_at_300_K_with_part_of_the_scattering_W_per_m_K": {"the change of mass alone": 41.7, "the change of the bonds alone": 22.8}, "other_conductivities_W_per_m_K": {"at 200 K": {"pure": 77.1, "with_defects": 28.0}, "at 400 K": {"pure": 35.0, "with_defects": 17.5}, "at 600 K": {"pure": 21.8, "with_defects": 12.8}, "with boundaries that limit free paths to 20 nm, at 300 K": {"pure": 7.3, "with_defects": 5.25}, "with boundaries that limit free paths to 100 nm, at 300 K": {"pure": 16.0, "with_defects": 8.68}, "with boundaries that limit free paths to 1000 nm, at 300 K": {"pure": 30.3, "with_defects": 12.8}}, "below_which_half_of_the_heat_is_carried_by_relaxation_times_at_300_K": {"frequency_THz": {"pure": 1.4}, "free_path_nm": {"pure": 370}}, "mean_scattering_rates_of_phonons_at_300_K_per_ns": {"0.5 THz": {"by_their_mass_alone": 0.0082, "in_the_pure_crystal": 0.77}, "1 THz": {"by_their_mass_alone": 0.18, "in_the_pure_crystal": 3.5}, "1.5 THz": {"by_their_mass_alone": 2.5, "in_the_pure_crystal": 12}, "2 THz": {"by_their_mass_alone": 16, "in_the_pure_crystal": 34}, "3 THz": {"by_their_mass_alone": 9.2}, "4 THz": {"by_their_mass_alone": 3.9, "in_the_pure_crystal": 99}}}, "lowest_resonance": {"frequency_THz": 1.4}, "the_guest's_neighbours": [{"to": "4 Ge", "distance_Å": 2.86, "stretching_constant_eV_per_Å2": 1.6}], "Ge's_neighbours_in_the_pure_crystal": [{"to": "4 Ge", "distance_Å": 2.47, "stretching_constant_eV_per_Å2": 6.6}], "principal_stiffnesses_against_moving_that_atom_alone_eV_per_Å2": {"I": [2.9, 2.9, 2.9], "Ge in the pure crystal": [10.9, 10.9, 10.9]}}}, "structure": {"host": {"cell_in_Å": {"r²SCAN": {"a": 5.68}, "HSE06": {"a": 5.675}, "PBEsol": {"a": 5.701}}, "sites_in_r²SCAN": [["Ge", "8a", 0.125, 0.125, 0.125]], "origin_choice": 2, "starting_structure": "a measured one from the Crystallography Open Database"}, "the_guest's_place_in_r²SCAN_as_fractions_of_the_cell": [0.125, 0.125, 0.125], "nearby_atoms_in_r²SCAN_in_Å_from_the_guest_with_x_along_a_and_y_in_the_plane_of_a_and_b": [["I", 0.0, 0.0, 0.0], ["Ge", 1.68, -1.68, 1.68], ["Ge", 1.68, 1.68, -1.68], ["Ge", -1.68, -1.68, -1.68], ["Ge", -1.68, 1.68, 1.68], ["Ge", 0.03, 2.9, 2.9], ["Ge", 0.03, -2.9, -2.9], ["Ge", -2.9, -2.9, 0.03], ["Ge", -2.9, -0.03, 2.9], ["Ge", 2.9, 2.9, 0.03], ["Ge", 2.9, -0.03, -2.9], ["Ge", -0.03, 2.9, -2.9], ["Ge", -2.9, 0.03, -2.9], ["Ge", -2.9, 2.9, -0.03], ["Ge", -0.03, -2.9, 2.9], ["Ge", 2.9, -2.9, -0.03], ["Ge", 2.9, 0.03, 2.9]]}, "notes": {"on all the methods": ["These values are for this defect alone, spread at random, with no clusters or precipitates. The higher concentrations may be far more than the crystal can dissolve.", "A charged defect comes with free carriers or with other defects that balance its charge, and their own scattering is left out, as is any heat that carriers conduct. For a shallow dopant, the free carriers can scatter more than the dopant does.", "Spin–orbit coupling is left out.", "In r²SCAN, the added resistivity at 1e20 per cm³ changes by 2.4% without the finest mesh of wavevectors, by relaxation times.", "The pure crystal's band gap closes, or nearly so, at Γ in PBEsol. The supercells' k-points avoid Γ, and have a gap.", "The pure crystal's own force constants and scattering rates were calculated once beforehand, in 178 core-hours, which the runs below leave out.", "VASP prints its BRMIX warning once in a charged cell's first, rough run, since that starts from neutral atoms' density. That one is harmless."], "on r²SCAN": ["Its highest filled level lies only 0.31 eV below the lowest empty one of that spin. The force constants are sensitive to that gap, and phonons may also scatter by exciting the electrons, which is left out.", "Left free, it lost some of the symmetry of r²SCAN's structure in the small supercell, but gained only 10 meV by that. The single k-point lacks that symmetry too and is the likely cause, so it was relaxed again with the symmetry held, and that is the structure used."], "on HSE06": ["Force constants that should be equal differ from their mean by up to 0.39 eV/Å², or 3.2% of a host atom's stiffness, so they are rough.", "Left free, it lost some of the symmetry of r²SCAN's structure in the small supercell, but gained only 3 meV by that. The single k-point lacks that symmetry too and is the likely cause, so it was relaxed again with the symmetry held, and that is the structure used."], "on PBEsol": ["Force constants that should be equal differ from their mean by up to 0.39 eV/Å², or 3.5% of a host atom's stiffness, so they are rough.", "Left free, it lost some of the symmetry of r²SCAN's structure in the small supercell, but gained only 9 meV by that. The single k-point lacks that symmetry too and is the likely cause, so it was relaxed again with the symmetry held, and that is the structure used."]}, "run_times": ["r²SCAN relaxation in VASP, 3 runs (64 to 216 atoms): 467 to 964 s each on 32 vCPUs (Intel Xeon).", "r²SCAN relaxation in VASP (64 atoms): 83 s on 16 vCPUs (AMD EPYC).", "r²SCAN force constants in VASP, 3 runs (64 atoms): 452 to 2,189 s each on 16 vCPUs (AMD EPYC).", "the change in the force constants, and the supercell's stability, 7 runs: 1 to 2 s each on 4 vCPUs (AMD EPYC, Intel Xeon).", "r²SCAN force constants in VASP, 3 runs (216 atoms): 1,193 to 1,309 s each on 32 vCPUs (AMD EPYC, Intel Xeon).", "the T-matrix, and the Boltzmann equation in phono3py, 3 runs: 280 to 445 s each on 16 vCPUs (AMD EPYC, Intel Xeon).", "the scattering's phase shifts, for any resonances, 3 runs: 77 to 106 s each on 16 vCPUs (AMD EPYC, Intel Xeon).", "HSE06 relaxation in VASP, 2 runs (64 atoms): 443 to 594 s each on 16 vCPUs (AMD EPYC, Intel Xeon).", "HSE06 force constants in VASP, 5 runs (64 atoms): 1,382 to 1,981 s each on 16 vCPUs (AMD EPYC, Intel Xeon).", "PBEsol relaxation in VASP, 2 runs (64 atoms): 99 to 119 s each on 16 vCPUs (AMD EPYC, Intel Xeon).", "PBEsol force constants in VASP, 2 runs (64 atoms): 320 to 930 s each on 16 vCPUs (AMD EPYC, Intel Xeon)."]}